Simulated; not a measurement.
{"formula": "SrCuZn2", "space_group": "R3m", "property": "electric field gradients and quadrupole couplings", "method": {"name": "r²SCAN", "program": "dft", "known_error": "In our tests on 74 crystals, 83 quadrupole couplings of various elements lay typically 10% from the measured ones, and within 25% four times in five, though small ones can be far off."}, "notes": ["The gradients are for atoms at rest. Vzz is the tensor's principal value of largest size. A coupling is the size of eQVzz/h, for the isotope's tabulated quadrupole moment Q (Stone, IAEA, INDC(NDS)-0833, 2021). A site's number counts its element's sites in the structure's order."], "caution": "Some of these results are doubtful; see the notes after them.", "structure": {"cell": {"a": 4.295, "c": 16.25}, "sites": [["Sr", "3a", 0, 0, 0], ["Cu", "3a", 0, 0, 0.1884], ["Zn", "3a", 0, 0, 0.5096], ["Zn", "3a", 0, 0, 0.8102]], "relaxed_in": "r²SCAN", "starting_structure": "a calculated one from the Alexandria database"}, "values": {"sites": {"Sr": {"Vzz_1e21_V_per_m2": -6.84, "asymmetry": 0.0, "isotope": "87Sr", "quadrupole_coupling_size_MHz": 50.5, "highest_NQR_line_MHz": 8.41}, "Cu": {"Vzz_1e21_V_per_m2": 6.2, "asymmetry": 0.0, "Vzz_axis": "along c", "isotope": "63Cu", "quadrupole_coupling_size_MHz": 33.0, "highest_NQR_line_MHz": 16.5}, "Zn1": {"Vzz_1e21_V_per_m2": 7.75, "asymmetry": 0.0, "isotope": "67Zn", "quadrupole_coupling_size_MHz": 22.9, "highest_NQR_line_MHz": 6.86}, "Zn2": {"Vzz_1e21_V_per_m2": 7.52, "asymmetry": 0.0, "isotope": "67Zn", "quadrupole_coupling_size_MHz": 22.2, "highest_NQR_line_MHz": 6.66}}}, "ground_state": {"method": "r²SCAN", "program": "dft", "energy_above_hull_meV_per_atom": 0, "magnetic_order": "none"}, "notes_on_the_results": {"notes": ["By Löwdin's projections, Cu's d orbitals hold 9.80 electrons, and dxy + dx²−y² − (dxz + dyz)/2 − dz² is −0.02, with z along the axis of Vzz. These counts move charge from anions to cations, so they compare only between sites with like neighbours, and to about 0.03 electron. A positive imbalance makes Vzz more positive, but uneven p orbitals, which aren't counted, often outweigh it.", "At Sr, Zn1 and Zn2, a coarser mesh of k-points may change the gradient by up to a quarter, or by 0.04 × 10²¹ V/m² where it is small."]}, "run_times": {"this_property": ["r²SCAN single point with electric field gradients, 2 runs (4 atoms): 17 s (5,324 k-points) and 34 s (12,544 k-points) on 16 vCPUs (AMD EPYC).", "r²SCAN single point (4 atoms, 2,560 k-points): 46 s on 4 vCPUs (AMD EPYC).", "Together these used 17 vCPU-minutes."]}}